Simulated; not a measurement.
{"formula": "KAg3TiS4", "space_group": "P-43m", "property": "Bader charges", "method": {"name": "r²SCAN+rVV10, with Bader's analysis of the density", "program": "our DFT code", "known_error": "In our tests on over 100 crystals, our DFT code's and VASP's mean charges of an element differed by 0.01 e in the median, and by about 0.3 e at most, in perchlorates, where our DFT code's match a calculation with all the electrons."}, "notes": ["A Bader charge is not an oxidation state: in a salt it's usually smaller, and in an alloy it also counts how the atoms share the space.", "Our own script averages the atoms' charges, and gives any maximum of the density on a bond between two like atoms of a non-metal or metalloid to those atoms.", "The remaining notes are on the crystal's structure and ground state.", "r²SCAN+rVV10 puts Cu's and Ag's filled d levels too high, so such a compound's gap is typically 0.6 to 1.1 eV too narrow, and can close."], "values": {"mean_charges_e": {"K": 0.85, "Ag": 0.38, "Ti": 1.74, "S": -0.93}, "mean_basin_volumes_Å3": {"K": 23.3, "Ag": 24.3, "Ti": 9.8, "S": 30.7}}, "structure": {"cell": {"a": 6.118}, "sites": [["K", "1a", 0, 0, 0], ["Ag", "3c", 0, 0.5, 0.5], ["Ti", "1b", 0.5, 0.5, 0.5], ["S", "4e", 0.2837, 0.2837, 0.2837]], "relaxed_in": "r²SCAN+rVV10", "starting_structure": "a calculated one, made by putting other elements into a structure from the Materials Project or the Crystallography Open Database and relaxing it with the learned potential PET-OMat"}, "ground_state": {"method": "r²SCAN+rVV10", "program": "our DFT code", "energy_above_hull_meV_per_atom": 9, "magnetic_order": "none"}, "run_times": {"this_property": ["Our DFT code, r²SCAN+rVV10 single point with Bader charges (9 atoms, 256 k-points): 21 s on 4 vCPUs (Intel Xeon)."]}}